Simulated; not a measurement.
{"reaction": "Co(triaz)3 → Co(triaz)2 + triaz", "what": "Loss of triaz from tris(1,3-diisopropyltriazenido)cobalt as a radical, in the gas", "ligands": {"triaz": "1,3-diisopropyltriazenido"}, "about": "Each species is calculated as one uncharged molecule in vacuum, in its lowest form found, whatever its form in a real solid, liquid or vapour. Molecules are chosen to fill series, and some have never been made.", "series": ["Loss of triaz from M(triaz)3 as a radical, in the gas", "Loss of X from CoX3 as a radical, in the gas"], "method": {"program": "The DFT code, in Gaussian basis sets, with all electrons and scalar relativity (X2C).", "structures": "Shapes, conformers and spins were searched with the learned potential OrbMol-v2. The lowest few of each spin were then relaxed in PBE0-D3(BJ), which also gave the harmonic vibrations. That used x2c-TZVPPall on C and H, and the energies' basis on other atoms.", "energies": "Single points on those structures, each with a search for lower electronic states, in x2c-TZVPPall (quadruple zeta from K on) with added diffuse functions, and with no counterpoise correction. Open shells are unrestricted, and so is a singlet where that lowers it. Each species has the spin that is lowest in ωB97M-V, which is the main method. ωB97M(2) is a double hybrid. Its second-order term can fail badly for a partly filled d shell, above all in the first row.", "thermal_terms": "An ideal gas at 1 bar, of rigid rotors with PBE0-D3(BJ)'s unscaled harmonic vibrations. The entropy of modes under about 100 cm⁻¹ is damped by Grimme's formula. Only one conformer counts, so entropies and free energies of floppy molecules are rough. All the methods share these terms, and the spin–orbit shift.", "charges_and_bond_orders": "Intrinsic charges and spin populations come from the DFT code's own form of intrinsic atomic orbitals, and bond orders are Wiberg–Mayer indices in similar orbitals.", "spin_orbit_coupling": "Only degenerate radicals' first-order lowering is counted, from their PBE0 orbitals, or for a free atom from the DFT code's built-in PBE atom."}, "check_against_measurements": "This reaction counts as unchecked, as the check had too few cases like it. On 30 measured transition metals' bond enthalpies (nearly all to F, Cl or methyl, and none of them to Zr or Hf), ωB97M-V is off by a mean of 18 kJ/mol (4.8%), and passes the marks that were set beforehand.", "check_of_the_search": "Of 139 random reactions that were searched again, with 2.5 times the effort and other random starts, 0 of 263 species and 2 of 32 saddles came out over 4 kJ/mol lower. The largest fall in a barrier was 41 kJ/mol (13%). The reaction enthalpies moved by a mean of 0.1 kJ/mol (0.04%). That leaves out 1 whose repeat hadn't ended.", "doubts": ["Some of these results are doubtful; see the notes after them."], "products_less_reactants": {"enthalpy_at_298_K_kJ_per_mol": {"ωB97M-V": 198.2, "PBE0-D3(BJ)": 170.1, "r²SCAN-D4": 239.4, "ωB97M(2)": 295.8}, "agreement": "The 4 values agree on its sign. They span 126 kJ/mol, or 63% of ωB97M-V's.", "its_parts_kJ_per_mol": {"ωB97M-V electronic energy": 214.4, "spin–orbit shift": 0.0, "PBE0-D3(BJ) zero-point energy": -23.7, "heating to 298 K": 7.4}, "PBE0-D3(BJ)_entropy_at_298_K_J_per_mol_K": 306, "ωB97M-V_Gibbs_energy_at_1_bar_kJ_per_mol": {"298 K": 107, "500 K": 46, "700 K": -13}, "D3(BJ)_dispersion's_part_of_PBE0's_value_kJ_per_mol": 76.6}, "the_broken_bond_in_PBE0-D3(BJ)": {"ligand": "triaz", "binds": "by 2 of its 2 possible donor atoms", "distances_Å": {"Co–N": [1.908, 1.938]}, "sum_of_those_bonds'_orders": 0.9, "ligand's_intrinsic_charge_e": -0.36, "ligand's_Bader_charge_e": -0.45, "electronic_energy_to_part_the_unrelaxed_fragments_kJ_per_mol": 324, "their_relaxation_afterwards_kJ_per_mol": {"the rest": -86, "the ligand": -52}}, "ceilings_on_the_rate": {"method": "A rough ceiling, as no path was searched: the equilibrium constant, times the rate at which the two products would rejoin if every collision of hard spheres 5 Å across did so, and at most kT/h. A barrier to rejoining, a change of spin or the need to line up makes the real rate lower, perhaps by powers of ten. It's the forward rate alone, in the high-pressure limit, so a small molecule at a reactor's pressure can be far slower, and a surface far faster. The rates aren't checked against measurements, and an error of 10 kJ/mol changes one 8-fold at 300 °C. The methods share their entropies, whose error can be tenfold too, and isn't in the spread.", "200 °C": {"log10_of_the_rate_per_s": {"ωB97M-V": 3.6, "PBE0-D3(BJ)": 6.7, "r²SCAN-D4": -0.9, "ωB97M(2)": -7.2}, "spread_across_methods_in_powers_of_ten": 13.9, "in_ωB97M-V": {"set_by": "the products' parting", "ΔH_kJ_per_mol": 198, "log10_of_the_prefactor_of_exp(−ΔH/RT)_per_s": 25.5}}, "300 °C": {"log10_of_the_rate_per_s": {"ωB97M-V": 7.3, "PBE0-D3(BJ)": 9.9, "r²SCAN-D4": 3.6, "ωB97M(2)": -1.6}, "spread_across_methods_in_powers_of_ten": 11.5, "in_ωB97M-V": {"set_by": "the products' parting", "ΔH_kJ_per_mol": 197, "log10_of_the_prefactor_of_exp(−ΔH/RT)_per_s": 25.3}}, "400 °C": {"log10_of_the_rate_per_s": {"ωB97M-V": 9.9, "PBE0-D3(BJ)": 12.1, "r²SCAN-D4": 6.7, "ωB97M(2)": 2.4}, "spread_across_methods_in_powers_of_ten": 9.8, "in_ωB97M-V": {"set_by": "the products' parting", "ΔH_kJ_per_mol": 196, "log10_of_the_prefactor_of_exp(−ΔH/RT)_per_s": 25.2}}}, "species": [{"species": "Co(triaz)3", "name": "tris(1,3-diisopropyltriazenido)cobalt", "formula": "C18H42CoN9", "spin": "singlet", "spins_tried": ["singlet", "triplet", "quintet"], "starts_relaxed": {"by the learned potential": 142, "by DFT, until clearly higher": 6}, "in_PBE0-D3(BJ)": {"bonds_to_the_centre": [{"ligand": "triaz", "count": 2, "binds": "by 2 of its 2 possible donor atoms", "distances_Å": {"Co–N": [1.916, 1.925]}, "sum_of_those_bonds'_orders": 0.9, "ligand's_intrinsic_charge_e": -0.36}, {"ligand": "triaz", "count": 1, "binds": "by 2 of its 2 possible donor atoms", "distances_Å": {"Co–N": [1.908, 1.938]}, "sum_of_those_bonds'_orders": 0.9, "ligand's_intrinsic_charge_e": -0.36}], "angles_degrees": {"N–Co–N": [64, 93, 94, 95, 101, 102, 103, 161, 162]}, "centre's_charge_e": {"intrinsic": 1.07, "Bader": 1.33}, "dipole_moment_D": 0.18, "highest_filled_level_eV": -5.84, "orbital_gap_eV": 4.96, "zero_point_energy_kJ_per_mol": 1622.9, "entropy_at_298_K_J_per_mol_K": 852, "strongest_harmonic_infrared_bands_[cm⁻¹,km/mol]": [[1338, 234], [1407, 166], [1437, 671], [3054, 148], [3134, 290]], "atoms_Å": "Co 0.000 0.000 0.000; C 1.642 -2.208 -2.614; C 0.174 -2.314 -2.242; C -0.096 -3.569 -1.422; N -0.248 -1.120 -1.546; N -1.414 -0.650 -1.829; N -1.615 0.293 -0.987; C -2.860 1.028 -0.998; C -3.894 0.415 -1.923; C -2.611 2.493 -1.329; H 1.969 -3.104 -3.143; H 1.825 -1.344 -3.253; H 2.252 -2.105 -1.714; H -0.430 -2.357 -3.156; H -1.154 -3.642 -1.167; H 0.480 -3.553 -0.495; H 0.185 -4.460 -1.987; H -3.244 0.982 0.028; H -4.821 0.986 -1.853; H -3.553 0.435 -2.959; H -4.102 -0.622 -1.660; H -1.816 2.905 -0.707; H -2.317 2.600 -2.375; H -3.519 3.078 -1.168; C -1.596 -2.182 3.278; C -1.502 -2.302 1.764; C -2.830 -2.005 1.100; N -0.482 -1.417 1.231; N 0.740 -1.721 1.504; N 1.457 -0.873 0.868; C 2.900 -0.936 0.941; C 3.401 -2.288 1.413; C 3.443 0.198 1.799; H -2.310 -2.908 3.675; H -1.929 -1.182 3.564; H -0.625 -2.367 3.737; H -1.214 -3.332 1.519; H -2.771 -2.127 0.019; H -3.140 -0.978 1.307; H -3.599 -2.675 1.486; H 3.252 -0.772 -0.083; H 3.078 -2.491 2.434; H 4.491 -2.300 1.385; H 3.027 -3.093 0.778; H 3.167 0.044 2.844; H 3.039 1.157 1.475; H 4.533 0.239 1.733; C 2.991 1.537 -1.931; C 1.591 2.125 -1.835; C 0.820 1.927 -3.129; N 0.867 1.553 -0.724; N 0.657 2.289 0.308; N 0.035 1.538 1.143; C -0.383 2.100 2.404; C -1.895 2.014 2.542; C 0.318 1.407 3.562; H 3.547 1.707 -1.008; H 3.543 1.993 -2.756; H 2.940 0.462 -2.111; H 1.671 3.197 -1.618; H -0.152 2.416 -3.082; H 0.654 0.864 -3.311; H 1.377 2.339 -3.972; H -0.083 3.154 2.377; H -2.219 2.420 3.501; H -2.217 0.972 2.486; H -2.392 2.569 1.746; H -0.028 1.811 4.515; H 0.109 0.336 3.545; H 1.397 1.544 3.498"}}, {"species": "Co(triaz)2", "name": "bis(1,3-diisopropyltriazenido)cobalt", "formula": "C12H28CoN6", "spin": "quartet", "⟨S²⟩_in_ωB97M-V": 3.759, "spins_tried": ["doublet", "quartet"], "electronic_energies_of_other_low_spins_over_this_one_kJ_per_mol": {"doublet": {"ωB97M-V": 23.8, "PBE0-D3(BJ)": 21.4, "r²SCAN-D4": -10.8, "ωB97M(2)": -30.4}}, "starts_relaxed": {"by the learned potential": 102, "by DFT, until clearly higher": 4}, "in_PBE0-D3(BJ)": {"bonds_to_the_centre": [{"ligand": "triaz", "count": 2, "binds": "by 2 of its 2 possible donor atoms", "distances_Å": {"Co–N": [2.014, 2.015]}, "sum_of_those_bonds'_orders": 0.73, "ligand's_intrinsic_charge_e": -0.56}], "angles_degrees": {"N–Co–N": [62, 136, 137, 138]}, "centre's_charge_e": {"intrinsic": 1.12, "Bader": 1.23}, "centre's_intrinsic_spin_population": 2.68, "dipole_moment_D": 0.01, "highest_filled_level_eV": -6.0, "orbital_gap_eV": 4.56, "zero_point_energy_kJ_per_mol": 1070.1, "entropy_at_298_K_J_per_mol_K": 719, "strongest_harmonic_infrared_bands_[cm⁻¹,km/mol]": [[1396, 1202], [1409, 162], [3044, 211], [3122, 253], [3132, 199]], "atoms_Å": "Co 0.000 0.000 0.000; C -1.470 -3.597 -0.361; C -0.025 -3.261 -0.695; C 0.927 -3.770 0.377; N 0.121 -1.829 -0.836; N 0.526 -1.392 -1.977; N 0.601 -0.108 -1.919; C 1.047 0.578 -3.111; C 2.344 1.319 -2.821; C -0.040 1.527 -3.591; H -1.766 -3.108 0.572; H -1.602 -4.673 -0.236; H -2.141 -3.254 -1.150; H 0.239 -3.711 -1.659; H 0.711 -3.287 1.333; H 1.962 -3.550 0.112; H 0.823 -4.849 0.509; H 1.228 -0.185 -3.876; H 2.192 2.047 -2.019; H 3.124 0.625 -2.506; H 2.692 1.856 -3.705; H -0.955 0.982 -3.825; H 0.280 2.067 -4.484; H -0.271 2.262 -2.815; C 2.848 1.904 1.882; C 1.769 1.108 2.600; C 2.310 -0.212 3.128; N 0.667 0.855 1.698; N -0.477 1.349 2.018; N -1.329 1.030 1.108; C -2.690 1.484 1.292; C -3.614 0.286 1.447; C -3.101 2.355 0.115; H 3.696 2.095 2.542; H 2.457 2.861 1.534; H 3.211 1.349 1.013; H 1.376 1.700 3.434; H 2.654 -0.837 2.300; H 3.152 -0.046 3.802; H 1.536 -0.760 3.668; H -2.711 2.080 2.211; H -3.562 -0.349 0.559; H -4.650 0.607 1.575; H -3.328 -0.315 2.311; H -2.450 3.227 0.032; H -4.131 2.700 0.226; H -3.031 1.789 -0.817"}}, {"species": "triaz", "name": "the neutral radical of the 1,3-diisopropyltriazenido ligand", "formula": "C6H14N3", "smiles": "CC(C)[N]N=NC(C)C", "spin": "doublet", "⟨S²⟩_in_ωB97M-V": 0.764}], "notes_on_the_results": {"doubts": ["Without the double hybrid the functionals' values of the reaction energy still span 69 kJ/mol, and no CCSD(T) decides between them.", "The reaction energy by ωB97M(2) lies 56 kJ/mol outside the range of ωB97M-V, PBE0-D3(BJ) and r²SCAN-D4. Either side may be wrong, as where one determinant describes a species badly.", "The methods disagree on the spin of Co(triaz)2: the doublet is lower in r²SCAN-D4 and ωB97M(2). Every value is for the quartet."]}, "run_times": ["search over shapes, conformers and spins, with the learned potential OrbMol-v2, 3 runs (23 to 70 atoms): 96 to 6,572 s each on 4 vCPUs (AMD EPYC).", "PBE0-D3(BJ) relaxations and vibrations, in the DFT code (70 atoms): 399 s on one H200.", "single points in four functionals, with PBE0's charges and bond orders, in the DFT code (70 atoms): 165 s on one H200.", "PBE0-D3(BJ) relaxations and vibrations, in the DFT code (47 atoms): 6,717 s on 32 vCPUs (Intel Xeon).", "single points in four functionals, with PBE0's charges and bond orders, in the DFT code, 2 runs (47 atoms): 723 to 792 s each on 32 vCPUs (AMD EPYC).", "PBE0-D3(BJ) relaxations and vibrations, in the DFT code (23 atoms): 204 s on 8 vCPUs (AMD EPYC).", "single points in four functionals, with PBE0's charges and bond orders, in the DFT code (23 atoms): 75 s on 8 vCPUs (AMD EPYC).", "PBE0-D3(BJ) single points of the two unrelaxed fragments, in the DFT code (47 atoms): 66 s on 32 vCPUs (Intel Xeon)."]}